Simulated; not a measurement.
{"formula": "LiCa2TcN4", "space_group": "Pmn2_1", "property": "effective masses", "method": {"name": "r²SCAN without spin–orbit coupling or phonons, as the bare bands' conductivity masses, averaged over each edge's carriers at 300 K", "program": "The DFT code and BoltzTraP2 26.3.1", "known_error": "We have no test on bands as narrow as its holes', whose masses depend strongly on the functional, and whose real carriers often hop as small polarons, while in our tests the electrons' masses of 12 semiconductors were 8% off HSE06's."}, "notes": ["A carrier's mass is the harmonic mean over directions.", "The distance to the next band is the least at one k-point, among the states within 0.1 eV of the edge.", "Coordinates of k are in the reciprocal axes of the conventional cell.", "The remaining notes are on the crystal's structure and ground state.", "The gap in r²SCAN is typically 20 to 30% too narrow, by our tests."], "values": {"electron_mass_mₑ": 2.4, "electron_masses_by_direction_mₑ": {"along a": 1.7, "along b": 2.5, "along c": 3.8}, "electron_density_of_states_mass_mₑ": 3.8, "effective_density_of_conduction_states_at_300_K_per_cm3": 1.9e+20, "conduction_bottom_at": "zone-boundary point k = (0.5, 0.5, 0.5)", "distance_to_the_next_conduction_band_eV": 0.0, "hole_mass_mₑ": 6.7, "hole_masses_by_direction_mₑ": {"along b": 4.7, "along c": 6.8, "along a": 11}, "hole_density_of_states_mass_mₑ": 8.5, "effective_density_of_valence_states_at_300_K_per_cm3": 6.2e+20, "valence_top_at": "near k = (0.27, 0.49, 0)", "distance_to_the_next_valence_band_eV": 0.0}, "structure": {"cell": {"a": 7.635, "b": 6.232, "c": 5.162}, "sites": [["Li", "2a", 0, 0.1406, 0], ["Ca", "4b", 0.2443, 0.3088, 0.4673], ["Tc", "2a", 0, 0.8312, 0.511], ["N", "2a", 0, 0.0999, 0.3833], ["N", "2a", 0, 0.8528, 0.8539], ["N", "4b", 0.2021, 0.6872, 0.4365]], "relaxed_in": "r²SCAN", "starting_structure": "a calculated one from the Alexandria database"}, "ground_state": {"method": "r²SCAN", "program": "dft", "energy_above_hull_meV_per_atom": 0, "magnetic_order": "none"}, "notes_on_the_results": {"notes": ["Two bands meet at the conduction bottom, to within 5 meV."]}, "run_times": {"this_property": ["r²SCAN single point with band energies, 5 runs (16 atoms, 54 k-points): from 19 s (bands at 54 k-points) to 48 s (bands at 278 k-points) on 16 vCPUs (Intel Xeon), summing to 2.8 min.", "r²SCAN single point with band energies (16 atoms, 54 k-points, bands at 1 k-point): 21 s on 4 vCPUs (Intel Xeon).", "BoltzTraP2, band interpolation and Boltzmann transport (16 atoms, 9 bands, 467 irreducible k-points): 6 s on 4 vCPUs (AMD EPYC).", "Together these used 46 vCPU-minutes."]}}